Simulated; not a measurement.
{"formula": "Y2(CO3)3", "space_group": "I2_13", "property": "large polarons", "method": {"name": "r²SCAN, by Fröhlich's model and Feynman's solution of it, from the band masses, the Born charges and the vibrations at Γ", "program": "dft", "known_error": "In our tests on six simple semiconductors and halides, the electrons' coupling lay within 20% of the value that follows from measurements in five (listed by Devreese, arXiv:cond-mat/0004497) and was half of it in CuCl (whose measured phonon we took from memory), and holes, edges of d or f bands and compounds of Pb, Bi or Po weren't tested."}, "notes": ["Masses are in electron masses, at the polar phonons' energy from each band edge, and α is the Fröhlich coupling. The model leaves out short-range forces, which can trap a carrier whatever its α.", "Here k is in the reciprocal vectors of the cell that is given.", "The remaining notes are on the crystal's structure and ground state.", "The gap in r²SCAN is typically 20 to 30% too narrow, by our tests."], "values": {"electron_frohlich_coupling": 11.0, "electron_polaron_binding_meV": null, "electron_polaron_mass_m_e": null, "hole_frohlich_coupling": 8.24, "hole_polaron_binding_meV": null, "hole_polaron_mass_m_e": null, "mean_longitudinal_polar_phonon_meV": 55}, "structure": {"cell": {"a": 9.12}, "sites": [["Y", "8a", 0.0281, 0.0281, 0.0281], ["C", "12b", 0.3371, 0, 0.25], ["O", "12b", 0.4778, 0, 0.25], ["O", "24c", 0.0032, 0.3723, 0.2694]], "relaxed_in": "r²SCAN", "starting_structure": "a guess, made by putting other elements into another crystal's structure, and relaxing or resizing it with learned potentials"}, "ground_state": {"method": "r²SCAN", "program": "dft", "energy_above_hull_meV_per_atom": 0, "magnetic_order": "none"}, "notes_on_the_results": {"notes": ["ε∞ is 2.65 and ε₀ is 7.35, and 1/ε∞ − 1/ε₀, as a mean over directions, is 0.241. The longitudinal polar modes that screen most lie between 27 and 197 meV. One mean stands for them only roughly.", "Electrons, at a point near k = (0.17, 0.06, 0.11): the conductivity mass is 6.5, and α uses ⟨√m⟩² = 7.6, over 2 bands. Summed over the polar modes, α is 11.03, and with a mean phonon of 55 meV the length √(ħ/2mω) is 3.0 Å. The polaron is bound by 867 meV, and its mass is 1400. The bands' mixing, which is left out, would make the polaron heavier. The polaron's binding and mass count as no value, since so strongly coupled a carrier may well trap itself and hop, which a large polaron's model doesn't describe.", "Holes, at H: the conductivity mass is 4.3, and α uses ⟨√m⟩² = 4.2, over 2 bands. Summed over the polar modes, α is 8.24, and with a mean phonon of 55 meV the length √(ħ/2mω) is 4.0 Å. The polaron is bound by 555 meV, and its mass is 180. The bands' mixing, which is left out, would make the polaron heavier. The polaron's binding and mass count as no value, since so strongly coupled a carrier may well trap itself and hop, which a large polaron's model doesn't describe."]}, "run_times": {"this_property": ["r²SCAN DFPT Γ-point phonons, permittivity and Born charges with their ground state (28 atoms, 3×3×3 k-mesh, further k-points of its own for the field's response): 43 s on 16 vCPUs (AMD EPYC).", "r²SCAN single point with band energies, 2 runs (28 atoms, 3×3×3 k-mesh): 21 s (bands at 56 k-points) and 90 s (bands at 393 k-points) on 16 vCPUs (AMD EPYC).", "r²SCAN single point with band energies (28 atoms, 3×3×3 k-mesh, bands at 1 k-point): 9 s on 4 vCPUs (AMD EPYC).", "Together these used 42 vCPU-minutes."]}}